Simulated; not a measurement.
{"formula": "MnGe", "space_group": "P6/mmm", "property": "relaxed structure and formation energy", "method": {"name": "r²SCAN", "program": "dft", "known_error": "On magnetic metals in our tests, it missed measured formation enthalpies by 0.08 eV per atom and volumes by 2% on average. Its competing phases and elements may have used one too. Put on one zero, their energies agreed within 0.13 meV per atom in nine of ten, but about one magnetic run in fifty ended in another state."}, "notes": ["A learned potential took the relaxation's first steps, and DFT finished it. No distortion of lower symmetry was looked for, except any that an order of spins or orbitals brings, so the crystal may be unstable against one.", "The hull is built from a list of measured and predicted phases of these elements, in the same method. Most of those were relaxed by a learned potential and then loosely by DFT, which in a few left the potential's cell as it was.", "In our tests the cohesive energies of 22 transition metals missed by 0.4 eV per atom on average, and a compound carries its elements' errors in proportion.", "The states at the Fermi level are averaged over about 0.1 eV.", "A label such as Ge1 counts that element's sites, in the structure's order.", "The formation energy is relative to antiferromagnetic δ-Mn (lower in r²SCAN than its usual form) and diamond Ge.", "r²SCAN can give a metal moments that are too large, or that the real one lacks, and can choose the wrong order."], "structure": {"cell": {"a": 5.074, "c": 4.094}, "sites": [["Mn", "3f", 0.5, 0, 0], ["Ge", "1a", 0, 0, 0], ["Ge", "2d", "1/3", "2/3", 0.5]], "relaxed_in": "r²SCAN", "before_relaxation": {"source": "a calculated one from the Open Quantum Materials Database", "space_group": "P6/mmm", "cell": {"a": 5.088, "c": 4.044}, "sites": [["Mn", "3f", 0.5, 0, 0], ["Ge", "1a", 0, 0, 0], ["Ge", "2d", "1/3", "2/3", 0.5]]}}, "values": {"formation_energy_eV_per_atom": -0.098, "energy_above_hull_meV_per_atom": 56, "cohesive_energy_eV_per_atom": 3.65, "band_gap_eV": 0.0, "states_at_fermi_level_per_eV_per_atom": 0.3, "unenhanced_sommerfeld_coefficient_mJ_per_K2_per_mol_of_atoms": 0.72, "density_g_per_cm3": 6.96, "volume_Å3_per_atom": 15.22, "magnetic_order": "ferromagnetic", "kind_of_order_is_decided_in_this_method": true, "net_moment_μB_per_formula_unit": 2.21, "dimensions_of_bonding": 3, "is_polar": false, "nearest_neighbours_Å": {"Mn–Ge": 2.52}, "neighbours": {"Mn": "6 Ge (4 at 2.52 and 2 at 2.54 Å) and 4 Mn at 2.54 Å", "Ge1": "6 Mn at 2.54 Å", "Ge2": "6 Mn at 2.52 Å and 3 Ge at 2.93 Å"}, "lowest_mixture_of_other_formulas": [{"formula": "Mn5Ge3", "space_group": "P6_3/mcm", "share_of_atoms": 0.8, "formation_energy_eV_per_atom": -0.193, "structure_is_from": "the Materials Project"}, {"formula": "Ge", "share_of_atoms": 0.2}], "energy_above_that_mixture_meV_per_atom": 56}, "measured": ["Measured on MnGe (P213): Sommerfeld coefficient 8 mJ/(K² mol of atoms).", "Measured on MnGe (P213): band gap 0 eV (a metal, no gap).", "Measured on MnGe (cubic B20 (FeSi type), P213): saturation moment per atom 1 μB (ceramic, high-field magnetisation)."], "notes_on_the_results": {"notes": ["Another structure of this formula, one built by analogy with a form of NiGe, in space group P6_3/mmc, lies 26 meV per atom below the crystal. That structure has a formation energy of −0.124 eV per atom and 16.4 Å³ per atom, and is listed with 8 atoms in its primitive cell. On its own mesh of k-points, that structure's gap is zero in r²SCAN.", "Another structure of this formula, one from the Materials Project in space group P2_13, lies 31 meV per atom above the crystal.", "The relaxed crystal is itself among the listed phases, one built by analogy with a form of FeGe."]}, "run_times": {"relaxation_and_ground_state": ["The learned potential PET-OMat, first guess at the structure, which DFT may not use (6 atoms): 8 s on 4 vCPUs (Intel Xeon).", "r²SCAN single point, 11 runs: from 6 s (6 atoms, 640 k-points, light settings) to 20 s (12 atoms, 320 k-points, spin-polarised, light settings) on 4 vCPUs (AMD EPYC), summing to 2.4 min.", "r²SCAN single point, 11 runs (spin-polarised): from 8 s (12 atoms, 320 k-points, light settings) to 18 s (24 atoms, 300 k-points) on 16 vCPUs (AMD EPYC), summing to 2.2 min.", "r²SCAN relaxation, 6 runs (spin-polarised): from 9 s (6 atoms, 576 k-points, 6 steps) to 34 s (12 atoms, 448 k-points, 5 steps) on 16 vCPUs, summing to 2.1 min.", "r²SCAN single point with band energies (6 atoms, 1,200 k-points, bands at 209 k-points, spin-polarised): 8 s on 16 vCPUs (AMD EPYC).", "Together these used 80 vCPU-minutes."]}}